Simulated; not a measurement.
{"formula": "Li2PaUN4", "space_group": "I-4m2", "property": "relaxed structure and formation energy", "method": {"name": "r²SCAN", "program": "dft", "known_error": "On compounds of Pa to Cm in our tests, with or without rVV10, it missed over 50 measured formation enthalpies by 0.07 to 0.08 eV per atom and 147 volumes by 2.2% on average. Its competing phases and elements may have used any of our builds. Put on one zero, their energies agreed within 0.13 meV per atom in nine of ten, but about one magnetic run in fifty ended in another state."}, "notes": ["A learned potential took the relaxation's first steps, and DFT finished it. No distortion of lower symmetry was looked for, except any that an order of spins or orbitals brings, so the crystal may be unstable against one.", "The values with spin–orbit coupling rest on a further run, with no atom moved and the spins started along c. All the others leave it out. With Pa to Cm we haven't tested the coupling's effect on the formation energy against measurement, and it can differ much between functionals and between programs.", "The hull is built from a list of measured and predicted phases of these elements, in the same method. Most of those were relaxed by a learned potential and then loosely by DFT, which in a few left the potential's cell as it was.", "In our tests the cohesive energies of Th to Cm missed by up to 1 eV per atom.", "A label such as Li1 counts that element's sites, in the structure's order.", "The formation energy is relative to bcc Li, tetragonal Pa, α-U and N₂ molecules.", "Our list of phases has no other structure of this formula, so none was compared.", "Few compounds of Pa have been made, so a missing competing phase is likelier than usual.", "A partly filled 5f shell has several states in r²SCAN, and a calculation can end in one that is up to 0.1 eV per atom above the lowest, with another gap and another ranking of the magnetic orders. In our tests against measurement, r²SCAN bound U₂N₃ too strongly, by 0.12 to 0.15 eV per atom, though it had UN's formation energy right.", "The moments on uranium are the spins alone, without the orbital moment, which opposes the spin and is usually as large or larger. The real moments on uranium, and their order, may be quite different, or they may vanish.", "Protactinium and uranium have no stable isotopes, so this crystal is radioactive.", "With spin–orbit coupling a gap in r²SCAN is usually too narrow, so it needn't be nearer the real one than the gap without.", "r²SCAN can choose the wrong magnetic order, or give one to a crystal that really has none."], "caution": "Some of these results are doubtful; see the notes after them.", "structure": {"cell": {"a": 4.4, "c": 11.259}, "sites": [["Li", "2a", 0, 0, 0], ["Li", "2c", 0, 0.5, 0.25], ["Pa", "2b", 0, 0, 0.5], ["U", "2d", 0, 0.5, 0.75], ["N", "4e", 0, 0, 0.2897], ["N", "4f", 0, 0.5, 0.5451]], "relaxed_in": "r²SCAN", "before_relaxation": {"source": "a calculated one from the Alexandria database", "space_group": "I-4m2", "cell": {"a": 4.407, "c": 11.282}, "sites": [["Li", "2a", 0, 0, 0], ["Li", "2c", 0, 0.5, 0.25], ["Pa", "2b", 0, 0, 0.5], ["U", "2d", 0, 0.5, 0.75], ["N", "4e", 0, 0, 0.2901], ["N", "4f", 0, 0.5, 0.5469]]}}, "values": {"formation_energy_eV_per_atom": -1.517, "energy_above_hull_meV_per_atom": 0, "cohesive_energy_eV_per_atom": 5.79, "band_gap_eV": 0.56, "gap_is_direct": false, "least_direct_gap_eV": 0.9, "density_g_per_cm3": 8.21, "volume_Å3_per_atom": 13.62, "magnetic_order": "ferromagnetic", "kind_of_order_is_decided_in_this_method": false, "net_moment_μB_per_formula_unit": 1.0, "formation_energy_with_spin_orbit_eV_per_atom": -1.547, "band_gap_with_spin_orbit_eV": 0.41, "dimensions_of_bonding": 3, "is_polar": false, "nearest_neighbours_Å": {"Li–N": 2.24, "U–N": 2.24, "Pa–N": 2.26}, "neighbours": {"Li1": "4 N at 2.26 Å [LiN₄, with angles of 93 and 154°]", "Li2": "4 N at 2.24 Å [LiN₄, with angles of 92 and 157°]", "Pa": "6 N (4 at 2.26 and 2 at 2.37 Å), 8 Li (4 at 3.11 and 4 at 3.57 Å) and 4 U at 3.57 Å", "U": "6 N (4 at 2.24 and 2 at 2.31 Å), 8 Li (4 at 3.11 and 4 at 3.57 Å) and 4 Pa at 3.57 Å [UN₆ octahedron, angles 79 to 101°]", "N1": "2 Li at 2.24 Å, 2 U at 2.24 Å and 1 Pa at 2.37 Å", "N2": "2 Li at 2.26 Å, 2 Pa at 2.26 Å and 1 U at 2.31 Å"}, "shortest_distances_of_other_pairs_Å": {"Li–Li": 3.57}, "lowest_mixture_of_other_formulas": [{"formula": "LiPaN2", "space_group": "I4_1/amd", "share_of_atoms": 0.5, "formation_energy_eV_per_atom": -1.607, "structure_is_by_analogy": true}, {"formula": "LiUN2", "space_group": "I4_1/amd", "share_of_atoms": 0.5, "formation_energy_eV_per_atom": -1.425, "structure_is_from": "the Materials Project"}], "energy_above_that_mixture_meV_per_atom": -1}, "notes_on_the_results": {"notes": ["The lowest orders that were compared lie within 1 meV per magnetic atom of each other, so in this method the crystal would order only below about 10 K, if at all, unless other pairs of spins couple more strongly.", "Through its 4 N, Li1 shares edges with 4 Pa, and corners with 4 Li (Li–N–Li 154°) and 4 U. Through its 4 N, Li2 shares edges with 4 U, and corners with 4 Li (Li–N–Li 157°) and 4 Pa. Through its 6 N, Pa shares edges with 4 Li and 4 U, and corners with 4 Li and 4 Pa (Pa–N–Pa 154°). Through its 6 N, U shares edges with 4 Li and 4 Pa, and corners with 4 Li and 4 U (U–N–U 157°).", "The magnetic order is undecided, since the lowest states are too close to rank with confidence.", "The gap depends on the order: in r²SCAN and on the same k-points, another state, with opposed spins and no net moment, has a gap that is 0.32 eV wider.", "The band gap is indirect, from the zone-boundary point k = (0.5, 0.5, 0.5) to a point near k = (0.14, 0.14, 0). Both edges of the gap belong to the majority spin. The least direct gap within one spin lies at the zone-boundary point k = (0.5, 0.5, 0.5). r²SCAN puts the filled 5f levels of uranium too high and the empty ones too low, so the real gap may be much wider than r²SCAN's. Here k is in the reciprocal axes of the conventional cell.", "Spin–orbit coupling changes the gap by at most a third, and on average narrows the direct gaps by under a third of the least one, so the bands are taken not to be inverted by it."]}, "run_times": {"relaxation_and_ground_state": ["The learned potential PET-OMat, first guess at the structure, which DFT may not use (8 atoms): 11 s on 4 vCPUs (AMD EPYC).", "r²SCAN single point, 9 runs: from 5 s (8 atoms, 128 k-points, light settings) to 22 s (8 atoms, 512 k-points, spin-polarised) on 4 vCPUs (AMD EPYC), summing to 1.9 min.", "r²SCAN single point (16 atoms, 288 k-points, spin-polarised): 27 s on 16 vCPUs (Intel Xeon).", "r²SCAN relaxation (8 atoms, 200 k-points, spin-polarised, 7 steps): 69 s on 4 vCPUs (AMD EPYC).", "r²SCAN single point with band energies (8 atoms, 576 k-points, bands at 113 k-points, spin-polarised): 9 s on 16 vCPUs (AMD EPYC).", "r²SCAN single point with band energies, 3 runs (8 atoms, spin-polarised): from 8 s (128 k-points, bands at 18 k-points) to 15 s (576 k-points, bands at 11 k-points) on 4 vCPUs (AMD EPYC), summing to 37 s.", "r²SCAN+SOC single point with band energies (8 atoms, 128 k-points, bands at 18 k-points): 15 s on 4 vCPUs (AMD EPYC).", "r²SCAN+SOC single point with band energies (8 atoms, 128 k-points, with a search for the band edges over many further k-points): 24 s on 16 vCPUs (Intel Xeon).", "Together these used 32 vCPU-minutes."]}}